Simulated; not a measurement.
{"formula": "NdRhSi3", "space_group": "I4mm", "property": "orbital make-up of the electronic states", "method": {"name": "r²SCAN, with Löwdin's projections of the states", "program": "our DFT code", "known_error": "In our tests on 61 crystals, our DFT code and VASP agreed within 0.05 eV on a centre and 1 point on a share nine times in ten, but another choice of orbitals often changes a share by 10 to 60% of itself, and typically moves a centre by 0.1 eV, or by 0.3 for an early metal's d and 0.7 for a metal's p."}, "notes": ["Our DFT code projects the states on free atoms' orbitals, made orthogonal by Löwdin's method, and our own script averages over energy, so counts and shares are approximate.", "A shell's centre is the mean energy of the middle 80% of its filled states, over all its element's atoms, and its marks are the means around their 10% and 90% points. Its count includes its share of the bonds, so a formally empty shell has one too.", "Energies are from the Fermi level, and states are counted down to −12 eV, or −17 for Nd 5d and Si 3p. A shell may have gaps between its marks, so its centre is a mean and needn't be a level. Weight in a distant band can pull a mark far out, and the centre too.", "Densities of states are of both spins, and are converged to about 5%, except beside narrow peaks and in dips. Those at the Fermi level are averaged over about 0.1 eV, so beside a steep edge they take in its tail.", "The rest of the states lies in shells that aren't named, such as most elements' outer s, or in no orbital, as between the atoms. Most metals' empty p shells aren't projected on, so their neighbours' counts and shares take in part of that weight.", "The d shell of Nd is wide enough to take in part of the neighbours' states, so its weight in the filled states and at the Fermi level can be too high.", "The remaining notes are on the crystal's structure and ground state.", "Nd is calculated as trivalent, with its 4f electrons held in the core, so their moment and levels are left out. Its PAW file is pslibrary's, regenerated with an added f projector that was set by agreement with VASP."], "structure": {"cell": {"a": 4.226, "c": 9.814}, "sites": [["Nd", "2a", 0, 0, 0], ["Rh", "2a", 0, 0, 0.3448], ["Si", "2a", 0, 0, 0.5856], ["Si", "4b", 0, 0.5, 0.2366]], "relaxed_in": "r²SCAN", "starting_structure": "a calculated one from the Materials Project"}, "values": {"filled_shells": {"Nd 5d": {"electrons_per_atom": 2.3, "centre_eV": -3.29, "lower_mark_eV": -8.5, "upper_mark_eV": -0.8}, "Rh 4d": {"electrons_per_atom": 8.4, "centre_eV": -3.7, "lower_mark_eV": -5.8, "upper_mark_eV": -1.8}, "Si 3p": {"electrons_per_atom": 2.7, "centre_eV": -4.05, "lower_mark_eV": -8.5, "upper_mark_eV": -1.2}}, "states_at_the_fermi_level_per_eV_per_atom": 0.33, "mean_states_per_eV_per_atom_in_ranges_from_the_fermi_level": {"−1.5 to 0 eV": 0.34, "−0.3 to 0 eV": 0.29, "0 to 0.3 eV": 0.31, "0 to 1.5 eV": 0.3}, "shares_at_the_fermi_level_percent": {"Si 3p": 43, "Nd 5d": 21, "Rh 4d": 18, "the rest": 18}, "states_at_the_fermi_level_per_eV_per_atom_of_its_element": {"Nd 5d": 0.34, "Rh 4d": 0.3, "Si 3p": 0.23}}, "ground_state": {"method": "r²SCAN", "program": "our DFT code", "energy_above_hull_meV_per_atom": 0, "magnetic_order_without_4f_moments": "none"}, "notes_on_the_results": {"notes": ["Within 1.5 eV of the Fermi level the density of states, per eV and atom and averaged over about 0.1 eV, is highest (0.59) at the lower end of that range. Within 1.5 eV of the Fermi level it is lowest (0.26) at −0.40 eV."]}, "run_times": {"this_property": ["Our DFT code, r²SCAN single point with density of states (5 atoms, 9×9×9 k-mesh, 17×17×17 k-mesh for the density of states): 38 s on 4 vCPUs (AMD EPYC)."]}}